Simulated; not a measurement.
{"formula": "RbHg2Br4", "space_group": "P1", "property": "orbital make-up of the electronic states", "method": {"name": "r²SCAN+rVV10, with Löwdin's projections of the states", "program": "our DFT code", "known_error": "In our tests on 61 crystals, our DFT code and VASP agreed within 0.05 eV on a centre and 1 point on a share nine times in ten, but another choice of orbitals often changes a share by 10 to 60% of itself, and typically moves a centre by 0.1 eV, or by 0.3 for an early metal's d and 0.7 for a metal's p."}, "notes": ["Our DFT code projects the states on free atoms' orbitals, made orthogonal by Löwdin's method, and our own script averages over energy, so counts and shares are approximate.", "A shell's centre is the mean energy of the middle 80% of its filled states, over all its element's atoms, and its marks are the means around their 10% and 90% points. Its count includes its share of the bonds, so a formally empty shell has one too.", "Energies are from the valence-band top, and states are counted down to −17 eV. A shell may have gaps between its marks, so its centre is a mean and needn't be a level. Weight in a distant band can pull a mark far out, and the centre too.", "The shares of the highest filled and the lowest empty state are means over any states that are degenerate with them. Those within 0.3 eV can differ, since a flatter band nearby can outweigh that state.", "These states are calculated without spin–orbit coupling, which would split Br 4p, Hg 5d and Rb 4p.", "The remaining notes are on the crystal's structure and ground state.", "The gap of a halide in r²SCAN+rVV10 is typically 25 to 35% too narrow, by our tests."], "caution": "Some of these results are doubtful; see the notes after them.", "structure": {"cell": {"a": 7.167, "b": 7.85, "c": 9.69, "alpha": 77.89, "beta": 71.13, "gamma": 71.04}, "sites": [["Rb", "1a", 0, 0, 0], ["Rb", "1a", 0.5883, 0.2663, 0.6202], ["Hg", "1a", 0.2306, -0.0964, 0.5282], ["Hg", "1a", 0.5694, 0.6926, 0.1394], ["Hg", "1a", 0.8595, 0.6953, 0.4267], ["Hg", "1a", 0.7701, 0.6063, 0.7094], ["Br", "1a", 0.1797, 0.6659, 0.7533], ["Br", "1a", 0.361, 0.533, 0.3623], ["Br", "1a", 0.5291, -0.0103, 0.3061], ["Br", "1a", 0.558, -0.0751, 0.9052], ["Br", "1a", 0.6336, 0.4134, 0.9531], ["Br", "1a", 0.9764, 0.0311, 0.3543], ["Br", "1a", 0.9653, 0.5706, 0.1686], ["Br", "1a", 1.1147, 0.2123, 0.659]], "relaxed_in": "r²SCAN+rVV10", "starting_structure": "a calculated one from the Alexandria database"}, "values": {"filled_shells": {"Rb 4p": {"electrons_per_atom": 6.0, "centre_eV": -9.62, "lower_mark_eV": -9.8, "upper_mark_eV": -9.5}, "Hg 5d": {"electrons_per_atom": 10.0, "centre_eV": -5.6, "lower_mark_eV": -6.3, "upper_mark_eV": -4.4}, "Br 4p": {"electrons_per_atom": 5.6, "centre_eV": -1.5, "lower_mark_eV": -3.9, "upper_mark_eV": -0.4}}, "shares_within_0.3_eV_of_the_valence_band_top_percent": {"Br 4p": 79, "Hg 5d": 5, "the rest": 16}, "shares_within_0.3_eV_of_the_conduction_band_bottom_percent": {"Br 4p": 31, "Hg 5d": 2, "the rest": 67}, "shares_of_the_highest_filled_state_percent": {"Br 4p": 87, "Hg 5d": 5, "the rest": 8}, "shares_of_the_lowest_empty_state_percent": {"Br 4p": 28, "Hg 5d": 2, "the rest": 70}}, "ground_state": {"method": "r²SCAN+rVV10", "program": "our DFT code", "energy_above_hull_meV_per_atom": 65, "magnetic_order": "none"}, "notes_on_the_results": {"notes": ["The highest energy at which Rb 4p holds most of the states is −9.49 eV, and the next band begins 2.60 eV above that.", "The rest of the states lies in shells that aren't named, such as most elements' outer s, or in no orbital, as between the atoms. At the conduction-band bottom it is so large that the named shells are a poor description. Most metals' empty p shells aren't projected on, so their neighbours' counts and shares take in part of that weight.", "The remaining notes are on the crystal's structure and ground state.", "The crystal's relaxation moved far from the starting structure."]}, "run_times": {"this_property": ["Our DFT code, r²SCAN+rVV10 single point with density of states (14 atoms, 48 k-points, 432-point k-mesh for the density of states): 3.2 min on 16 vCPUs (Intel Xeon)."]}}